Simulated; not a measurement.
{"formula": "LaAuAl4Ge2", "space_group": "R-3m", "property": "plasma frequency and Fermi velocity", "method": {"name": "r²SCAN", "program": "The DFT code and BoltzTraP2 26.3.1", "known_error": "In our tests on 28 metals, its plasma frequencies missed the measured ones by 13% in the median and were mostly too high, most of all in the magnets Fe and FeSn, at 1.7 and 2.6 times the measured."}, "notes": ["BoltzTraP2 interpolated the bands from 130 irreducible k-points. The sums over the Fermi surface are at 300 K, without spin–orbit coupling. The plasma frequency is Drude's, unscreened. All electrons are taken to have one mean free path λ, which isn't calculated. Correlations that make electrons heavier are left out."], "values": {"plasma_frequency_eV": 3.53, "rms_fermi_velocity_1e5_m_per_s": 6.97, "resistivity_times_mean_free_path_1e-16_ohm_m2": 28.3, "lowest_plasma_frequency_eV": 1.91, "highest_plasma_frequency_eV": 4.1, "resistivity_times_mean_free_path_along_best_axis_1e-16_ohm_m2": 21.1, "resistivity_times_mean_free_path_along_worst_axis_1e-16_ohm_m2": 88.5}, "structure": {"cell": {"a": 4.245, "c": 32.007}, "sites": [["La", "3a", 0, 0, 0], ["Au", "3b", 0, 0, 0.5], ["Al", "6c", 0, 0, 0.1912], ["Al", "6c", 0, 0, 0.4193], ["Ge", "6c", 0, 0, 0.2735]], "relaxed_in": "r²SCAN", "starting_structure": "a calculated one, made by putting other elements into a structure from the Materials Project or the Crystallography Open Database and relaxing it with the learned potential PET-OMat"}, "ground_state": {"method": "r²SCAN", "program": "dft", "energy_above_hull_meV_per_atom": 0, "magnetic_order": "none"}, "notes_on_the_results": {"notes": ["The plasma frequency is 4.10 eV in the ab plane and 1.91 along c, with a root mean square of 3.53. On their own k-mesh, these sums have 0.20 states per eV and atom at the Fermi level.", "The resistivity times λ is 21.1 × 10⁻¹⁶ Ω m² in the ab plane and 88.5 along c, with a harmonic mean of 28.3."]}, "run_times": {"this_property": ["r²SCAN single point with band energies (8 atoms, 338 k-points, bands at 66 k-points): 18 s on 4 vCPUs (AMD EPYC).", "r²SCAN single point with band energies, 2 runs (8 atoms, 338 k-points): 6 s (bands at 130 k-points) and 14 s (bands at 320 k-points) on 16 vCPUs (AMD EPYC).", "BoltzTraP2, band interpolation and Boltzmann transport, 2 runs (8 atoms, 4 bands): 5 s (66 irreducible k-points) and 6 s (130 irreducible k-points) on 4 vCPUs (Intel Xeon).", "Together these used 7.3 vCPU-minutes."]}}